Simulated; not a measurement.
{"defect": "a dangling bond on N, backed by two Si", "passivant": "CH₃", "place": "4.5 Å into the amorphous Si₄O₅N₂ from interface 2, Si(001) under Si₄O₅N₂", "stack": "Si₄O₅N₂ on Si(001)", "series": ["one dangling bond's passivants (at H144, a dangling bond on N, backed by two Si) in a stack of Si₄O₅N₂ on Si(001), by the passivant", "CH₃ on the dangling bonds in a stack of Si₄O₅N₂ on Si(001)"], "model": "The clean cell has 236 atoms and is 11.5 × 11.5 Å in the plane. It repeats 18 Å of Si and 11 Å of amorphous Si₄O₅N₂, with no vacuum. In the plane the Si has r²SCAN's lattice constant (a = 5.444 Å). The film is one small, fully bonded network of about 2.4 g/cm³, which stands in for the glass. The channel's atoms with one, two and three bonds to O or N number 4, 4 and 1 at interface 1, and 4, 5 and 3 at interface 2. The cell is one of 48 networks that were annealed by switching bonds under a model of springs, with six H atoms on chosen sorts of site. The learned potential PET-MAD relaxed the lowest, and r²SCAN chose among eight for a low energy, a clean gap, a small field in the channel and a usual density. The cell was aged until 47 anneals and pushes with PET-MAD proposed nothing that r²SCAN put 0.01 eV lower. r²SCAN then relaxed its atoms and its period. A real interface has many local structures, and this is only one.", "method": "Plane-wave PAW DFT in our DFT code, with waves that fade out about a cutoff of 510 eV and end at 561, the one k-point (¼, ¼, ¼) and 0.01 eV of Gaussian smearing. The meta-GGA r²SCAN and the screened hybrid HSE06 each relaxed all the atoms, at a fixed lattice. The learned potential PET-MAD, which knows no charge, relaxed 11 starts of the bare defect and 68 with the passivant, and proposed their forms. Rough neutral single points, and then the relaxed states' orbitals, suggested which charges could be stable with the Fermi level between about -1.6 and 2.7 eV on HSE06's scale below. No charge past ±4 was tried, nor past ±2 in a cell that differs from the clean one only by an O atom or an added H. r²SCAN relaxed the likeliest forms, and any that were built by rule, with the charge +1, 0 or −1 when bare and 0 with the passivant. In each charge that the passivated one held, it also relaxed any new form among the lowest two that another learned potential found from those forms and 32 or more distortions. For the passivated defect that search had two rounds, whose starts and forms are counted together, repeats included. The second had more and other distortions, and handed up to twice as many forms to r²SCAN. HSE06 relaxed the lowest of them, and further starts. Each charge's lowest state was then solved again with a free spin and a search for lower electronic states. A charge counts only if it stays at the defect, and its periodic images are removed by this study's own solution of Komsa and Pasquarello's model for layered dielectrics. The single points are only of the charges that HSE06 holds. So small a cell can't show a shallow level. A layer's band edges are calculated apart, in the same functional on a k-mesh, and lined up by the potential at its inner atoms. They are the bulk material's, and lack a thin layer's confinement, though a monolayer's are those of the lone sheet. A crystal's have r²SCAN's shift from spin–orbit coupling, which nothing else has, and a glass's lie in the tails of its bands. No energy has vibrations or temperature.", "known_errors": "Against 10 measured activation energies of H₂'s reaction with dangling bonds and of the H's loss, with zero-point terms, HSE06 was 0.35 eV off on average (16% of their size). That missed our marks, but beat predicting no change between like cases. The others' mean misses were: HISS 0.36 eV (17%), r²SCAN 0.39 eV (18%). At the Si and Ge of a channel, its barriers counted from H₂ in the gas were on average 0.33 eV too low (21%), and its energies to free an H atom 0.48 eV too high (18%). Some of the measured barriers count from H₂ dissolved in the oxide, which could move that first error by 0.1 eV (6%) either way. Those are all in Si, SiGe, SiC or SiO₂, and no other material's, passivant's or step's energy was checked. r²SCAN's anharmonic X–H stretches were on average 2.6% from 12 measured ones, some of them on free surfaces. That failed our check, as it did no better between like cases than predicting no change. Against 10 measured levels of dangling bonds at Si and SiC under SiO₂, HSE06 was 0.58 eV off on average (28% of the gap). That failed our check, as it did no better between like cases than predicting no change. On Si its +1/0 levels were on average 0.31 eV too low (28%), and its 0/−1 levels 0.13 eV too high (12%). On SiC those of a C adatom over a second-layer C, which may not be the measured centre, were 2.01 eV too high (62%). Against 46 measured levels of main-group defects in bulk crystals, placed in the middle of such stacks' channels, HSE06 gave a value for 43, and was 0.13 eV off on average (7% of the gap). That missed our marks, but beat predicting no change between like cases. Against 24 measured levels of transition metals placed likewise, HSE06 was 0.18 eV off on average (13% of the gap). That passed our check. Against 9 measured levels in insulators, which are less surely assigned, HSE06 gave a value for 7, and was 0.54 eV off on average (8% of the insulator's calculated gap), mostly too low. That missed our marks, but beat predicting no change between like cases. Against 36 measured valence offsets at insulators, HSE06 was 0.73 eV off on average (36% of their size), mostly too low. That missed our marks, but beat predicting no change between like cases. HSE06's isotropic hyperfine couplings were a median of 22% from 9 measured ones. That missed our marks, but beat predicting no change between like cases. A 4×4 k-mesh moved r²SCAN's formation energies of seven defects by up to 0.03 eV (about 1%) in a stack on Si that is 12 Å wide, and a Si vacancy's by 0.18 eV (about 5%) in one of 11 Å. The search for forms had one round unless the method says two, and it can miss a lower one, above all in a glass. After one round, a harder search put some charge over 0.1 eV lower in r²SCAN in 18 of 70 random defects, by 0.55 eV on average (19% of those formation energies) and up to 1.3. After two, a third round did so in 8 of 50 others, by 0.47 eV on average (23% of those formation energies) and up to 1.0. A state with fewer than two unpaired electrons had our DFT code's light search for lower electronic states, and its standard one lowered none of 180 such states. In 139 defects, VASP's r²SCAN levels on the same structures differed by 0.02 eV on average (0.8% of the first layer's HSE06 gap). In 73 cases drawn at random, a wider search from another seed found a passivated form over 0.1 eV lower in r²SCAN for 21, by up to 3.44 eV (74% of its binding energy). In 69 cases, VASP's r²SCAN binding energy on the same structures differed by 0.03 eV on average (0.5%).", "notes": ["The stack was built round an H atom at this site, so a larger passivant may have less room than one that was there as the insulator grew.", "In each charge the search preferred forms in which the passivant stays as a cap on that atom. One with other bonds can be lower.", "Bare: The defect may have further levels in its own layer's wider gap, since a charge whose orbital lies in the bands of Si can't be kept on it here.", "Bare: At a level outside the gap of Si, one of the two charges would in time give its carrier to those bands. It stays at the defect here, since this thin cell's gap is wider or its own atoms hold it.", "With the passivant: No other charge was run, as no form had an orbital at the defect that could take one in that range. This cell can't show a shallow level.", "With the passivant: The defect may have further levels in its own layer's wider gap, since a charge whose orbital lies in the bands of Si can't be kept on it here."], "conventions": "Edges, levels and orbitals count from each functional's own valence edge of Si, where that layer comes nearest to the bare defect. A built-in field makes that edge vary with depth, which moves any energy that changes the charge. A binding energy is what it takes to remove the passivant, and a reaction energy is negative where passivation gives energy off. A solid element has its r²SCAN structure, a dense k-mesh, and no spin unless it's Cr, Mn, Fe, Co or Ni. An energy at an edge or at mid-gap has the Fermi level there in Si, and each defect in its lowest held charge. Atoms keep their numbers in the clean stack, added ones follow those, and z runs across the layers. Each near atom is at its periodic image nearest the defect, so a bond may cross the cell's edge. An IAO charge is an atom's charge in our DFT code's intrinsic atomic orbitals.", "band_edges_eV": {"HSE06": {"Si": {"valence": 0.0, "conduction": 1.13}, "amorphous Si₄O₅N₂": {"valence": -2.35, "conduction": 3.65}}, "HISS": {"Si": {"valence": 0.0, "conduction": 1.41}, "amorphous Si₄O₅N₂": {"valence": -2.69, "conduction": 4.18}}, "TASK": {"Si": {"valence": 0.0, "conduction": 1.0}, "amorphous Si₄O₅N₂": {"valence": -2.26, "conduction": 4.36}}, "r²SCAN": {"Si": {"valence": 0.0, "conduction": 0.76}, "amorphous Si₄O₅N₂": {"valence": -1.95, "conduction": 3.08}}, "G₀W₀ from HSE06, in the bulk crystal, on HSE06's scale, with no like correction to the defect's levels": {"known_error": "G₀W₀'s edges aren't shown to be better than the hybrids'. It has no vertex terms or vibrations, its gap of Si is 1.41 eV, or 26% over the 1.12 measured at room temperature, and a start from r²SCAN made seven crystals' gaps 6 to 15% narrower.", "Si": {"valence": -0.55, "conduction": 0.86}}}, "binding_energy_eV": {"against a free CH₃ radical": {"with both in charge 0": {"HSE06": 3.63, "HISS": 3.65}, "at the valence edge": {"HSE06": 3.29, "HISS": 3.6, "r²SCAN": 2.88}, "at mid-gap": {"HSE06": 2.72, "HISS": 2.89, "r²SCAN": 2.5}, "at the conduction edge": {"HSE06": 2.16, "HISS": 2.19, "r²SCAN": 2.12}}}, "reaction_energy_at_mid-gap_eV": {"exchanging atoms with graphite and H₂ molecules": {"HSE06": -1.61, "HISS": -1.9, "r²SCAN": -1.4}, "from CH₄, giving off 1/2 H₂": {"HSE06": -0.24, "HISS": -0.44, "r²SCAN": -0.16}}, "effect on the gap of Si": {"bare, it has the charge −1 across the gap, as a fixed charge or an ionised acceptor; with the passivant, it is neutral across the gap": ["HSE06", "HISS", "r²SCAN"]}, "lowest_held_charges_as_the_Fermi_level_rises_through_that_gap": {"bare": {"HSE06": ["−1"], "HISS": ["−1"], "TASK": ["−1"], "r²SCAN": ["−1"]}, "passivated": {"HSE06": ["0"], "HISS": ["0"], "r²SCAN": ["0"]}}, "charge_transition_levels_eV": {"bare": {"0/−1": {"HSE06": -0.35, "HISS": -0.05, "TASK": -0.77}}, "passivated": "No deep level was found."}, "agreement_of_the_functionals": {"spread_of_the_binding_energy_at_mid-gap": "0.39 eV, or 14% of HSE06's binding energy", "all_give_the_reaction_with_the_elements_one_sign": true, "all_give_one_effect_on_the_gap": true}, "bare_at_mid-gap_in_HSE06": [{"charge": "−1", "net_spin_moment_mu_B": 0, "atoms": [{"atom": "N143", "bonds_angstrom": {"Si173": 1.626, "Si159": 1.638}, "bond_angles_degrees": [125.2], "iao_charge": -1.2, "iao_charge_in_the_clean_stack": -1.07}], "largest_move_of_a_host_atom_angstrom": {"within 5 Å": 0.16, "beyond": 0.04}, "localised_orbitals": [{"eV": -1.07, "spin": "both", "filling": 1.0, "share_on_the_near_atoms": 0.86, "largest_shares": {"N143": 0.58, "N133": 0.09}}, {"eV": -0.7, "spin": "both", "filling": 1.0, "share_on_the_near_atoms": 0.34, "largest_shares": {"N143": 0.25}}, {"eV": -0.69, "spin": "both", "filling": 1.0, "share_on_the_near_atoms": 0.6, "largest_shares": {"N143": 0.43}}], "included_correction_for_periodic_images_eV": 0.16}], "passivated_in_HSE06": [{"charge": "0", "net_spin_moment_mu_B": 0, "atoms": [{"atom": "C237", "bonds_angstrom": {"H238": 1.084, "H239": 1.088, "H240": 1.092, "N143": 1.471}, "bond_angles_degrees": [105.4, 107.6, 109.7, 110.6, 110.9, 112.5], "iao_charge": -0.38}, {"atom": "H238", "bonds_angstrom": {"C237": 1.084}, "iao_charge": 0.18}, {"atom": "H239", "bonds_angstrom": {"C237": 1.088}, "iao_charge": 0.18}, {"atom": "H240", "bonds_angstrom": {"C237": 1.092}, "iao_charge": 0.17}, {"atom": "N143", "bonds_angstrom": {"C237": 1.471, "Si173": 1.718, "Si159": 1.723}, "bond_angles_degrees": [112.4, 121.6, 124.4], "iao_charge": -0.86, "iao_charge_in_the_clean_stack": -1.07}], "new_bonds_angstrom": {"N143–C237": 1.47, "C237–H238": 1.08, "C237–H239": 1.09, "C237–H240": 1.09}, "largest_move_of_a_host_atom_angstrom": {"within 5 Å": 0.13, "beyond": 0.05}, "localised_orbitals": [{"eV": -2.22, "spin": "both", "filling": 1.0, "share_on_the_near_atoms": 0.52, "largest_shares": {"N143": 0.3}}], "included_correction_for_periodic_images_eV": 0.0, "near_atoms_angstrom": {"C237": [0.04, -0.02, -0.04], "H239": [0.96, -0.06, 0.53], "H238": [-0.11, -0.99, -0.5], "H240": [0.21, 0.73, -0.82], "N143": [-1.09, 0.33, 0.83], "Si159": [-0.65, 0.38, 2.49], "Si173": [-2.55, 0.98, 0.2], "O191": [-0.7, -0.94, -2.69], "O228": [0.49, -0.7, 2.91], "Si176": [-1.55, 0.48, -2.75], "N135": [-2.76, 0.67, -1.5], "O194": [1.24, 2.86, 0.84], "O217": [2.65, 0.83, 1.86], "O208": [-0.12, 1.89, 2.78], "O206": [-0.62, 1.88, -2.89], "O186": [1.97, -3.17, 0.09], "Si170": [2.73, 2.31, 1.18], "O204": [-2.78, 2.58, 0.49], "Si166": [0.22, 3.3, 2.05], "O235": [-3.85, 0.35, 0.95], "N133": [-2.0, 0.04, 3.49], "Si180": [-0.06, -2.2, -3.57], "O210": [-2.5, -2.44, 2.44], "N132": [1.49, -2.7, -2.99], "Si147": [1.89, -3.61, -1.48]}}], "hydrogen's_vibrations_in_r²SCAN": {"charge": "0", "stretches_with_only_that_bond's_atoms_moving_per_cm": [{"bond": "C237–H240", "length_angstrom": 1.092, "with_H": {"harmonic": 3057, "anharmonic_fundamental": 2936}, "with_D": {"harmonic": 2244, "anharmonic_fundamental": 2178}}]}, "run_times": ["r²SCAN relaxation in our DFT code, 6 runs (235 to 236 atoms): 59 to 262 s each on 16 vCPUs (AMD EPYC).", "search of the defect's forms with the learned potential PET-MAD, 3 runs (235 to 239 atoms): 127 to 644 s each on 16 vCPUs (AMD EPYC, Intel Xeon).", "r²SCAN single point with a search for lower states in our DFT code, 2 runs (235 to 236 atoms): 88 to 93 s each on 16 vCPUs (AMD EPYC).", "r²SCAN rough single points on the proposed forms in our DFT code, 9 runs (235 to 239 atoms): 45 to 124 s each on 16 vCPUs (AMD EPYC, AMD EPYC 9755, Intel Xeon, Intel Xeon 6975P-C).", "HSE06 relaxation in our DFT code, 2 runs (235 to 236 atoms): 182 to 245 s each on 16 vCPUs (AMD EPYC).", "HSE06 single point with a search for lower states in our DFT code, 3 runs (235 to 236 atoms): 29 to 37 s each on one H200.", "HSE06 relaxation in our DFT code, 2 runs (235 atoms): 26 to 32 s each on one H200.", "HISS single point with a search for lower states in our DFT code, 3 runs (235 to 236 atoms): 45 to 62 s each on one H200.", "TASK single point with a search for lower states in our DFT code, 3 runs (235 to 236 atoms): 90 to 599 s each on 16 vCPUs (AMD EPYC).", "r²SCAN relaxation in our DFT code, 10 runs (239 atoms): 11 to 16 s each on one H100.", "relaxations with a learned potential, and not DFT, 2 runs (239 atoms): 4 to 19 s each on one shared H100.", "r²SCAN single point with a search for lower states in our DFT code (239 atoms): 14 s on one H100.", "HSE06 relaxation in our DFT code (239 atoms): 15 s on one H100.", "HSE06 single point with a search for lower states in our DFT code (239 atoms): 31 s on one H100.", "HISS single point with a search for lower states in our DFT code (239 atoms): 45 s on one H100.", "r²SCAN displacements of hydrogen in our DFT code (239 atoms): 307 s on 16 vCPUs (Intel Xeon 6975P-C)."]}